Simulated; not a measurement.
{"formula": "Y2Co2Si2C", "space_group": "C2/m", "property": "magnetic ground state among collinear orders", "method": {"name": "r²SCAN", "program": "dft", "known_error": "On metals of V to Ni other than oxides and halides in our tests, it told rightly whether a magnet has a net moment or is an antiferromagnet in 82 of 96, made strong magnets' net moments 14% too large on average, and gave moments to 13 of 22 that have no magnetic order. Its competing phases and elements may have used one too. Put on one zero, their energies agreed within 0.13 meV per atom in nine of ten, but about one magnetic run in fifty ended in another state."}, "notes": ["The moments are spins alone, and a site's is that within a sphere whose radius is about 0.4 of its atom's shortest bond.", "r²SCAN can give a metal moments that are too large, or that the real one lacks, and can choose the wrong order."], "caution": "Some of these results are doubtful; see the notes after them.", "values": {"magnetic_order": "antiferromagnetic", "kind_of_order_is_decided_in_this_method": true, "net_moment_μB_per_formula_unit": 0.0, "site_moments_μB": {"Co": [0.63, -0.63]}, "list_of_orders": [{"order": "the ground state's order (spins opposed in none of the Co–Co pairs at 2.84 Å, all at 3.53 Å and none at 5.13 Å)", "energy_meV_per_magnetic_atom": -11.5}, {"order": "spins opposed in half of the Co–Co pairs at 2.84 Å, all at 3.53 Å and none at 5.13 Å", "energy_meV_per_magnetic_atom": -8.4}, {"order": "spins opposed in half of the Co–Co pairs at 2.84 Å, all at 3.53 Å and all at 5.13 Å", "energy_meV_per_magnetic_atom": -8.3}, {"order": "spins opposed in none of the Co–Co pairs at 2.84 Å, all at 3.53 Å and all at 5.13 Å", "energy_meV_per_magnetic_atom": -8.0}, {"order": "parallel spins (0.3 μB on Co)", "energy_meV_per_magnetic_atom": 0}]}, "structure": {"cell": {"a": 10.583, "b": 3.884, "c": 6.789, "beta": 129.98}, "sites": [["Y", "4i", 0.438, 0, 0.703], ["Co", "4i", 0.1983, 0, 0.089], ["Si", "4i", 0.158, 0, 0.7091], ["C", "2a", 0, 0, 0]], "relaxed_in": "r²SCAN", "starting_structure": "a calculated one from the Open Quantum Materials Database"}, "ground_state": {"method": "r²SCAN", "program": "dft", "energy_above_hull_meV_per_atom": 0}, "notes_on_the_results": {"notes": ["By their coarse meshes of k-points, the list's energies can be several meV off.", "Spins are parallel out to 2.85 Å, and opposed in all of the Co–Co pairs at 3.54 Å and in none at 3.88 Å.", "This is the lowest state found from 13 collinear starts. The list's distances and energies, per Co, are from rougher runs with fewer k-points, on the structure relaxed from parallel spins. With the two compared states relaxed and with the full k-points, this state lies 14.3 meV per Co below parallel spins. The list leaves out the state without moments, which lies at +1.6."]}}